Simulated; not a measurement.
{"formula": "ErBiW2O9", "space_group": "Pnma", "property": "the gap in a hybrid that is tuned to an exact condition in this crystal", "method": {"name": "an optimally tuned hybrid, starting from the crystal as relaxed in r²SCAN", "program": "Our DFT code; Quantum ESPRESSO 7.5 and the patched development version 8.0dev_s227 for the tuning; Wannier90 4.0.3", "run_in": "an optimally tuned hybrid", "in_general": "It is a PBE-based variant of Wing et al.'s hybrid (arXiv:2012.03278). Exact exchange has a share 1/ε∞ at long range. At short range it is tuned until removing an electron from a valence Wannier function costs its level's depth. Elements beyond Ni bring spin–orbit coupling. On 16 simple solids' measured cells, ours missed measured gaps by 0.13 eV on average, 0.4 at worst, allowing for omitted zero-point motion. Quantum ESPRESSO gives the energies, Wannier90 the function, pydefect the images' term and our DFT code the bands. Our own scripts find the share and the function's level and spread, and take spin–orbit coupling and off-mesh edges from a simpler hybrid.", "caveats": ["With r²SCAN's permittivity in place of a hybrid's, this version's gaps lay 0.1 eV under the published method's on average in 16 solids, and 0.3 eV under at most.", "Our PAW files hold the 4f electrons of Er in the core, as those of a trivalent ion, so its 4f moments and levels are left out unless a method treats that shell by name."]}, "notes": ["The crystal as relaxed in r²SCAN was calculated, with no atom moved, in a hybrid based on PBE whose share of exact exchange changes smoothly with the distance between electrons, from one value to another, and is half-way at 1.3 Å. That distance, set by a range parameter of 0.2 per bohr, is held fixed. Quantum ESPRESSO and Wannier90 tuned the share, and our DFT code gave the bands.", "The share at short range was tuned on a Wannier function of the topmost isolated valence bands (27 per formula unit), the one whose mean level was highest in a first trial. Its centre is at O, and its spread is 1.15 Å².", "The 4f electrons of Er are held in the core, so this is the gap between the other bands, and any 4f level inside it is missed. The hybrid's stated error wasn't measured on such crystals."], "structure": {"cell": {"a": 31.866, "b": 5.627, "c": 3.935}, "sites": [["Er", "4c", 0.1678, 0.25, 0.2371], ["Bi", "4c", 0.0277, 0.25, 0.7872], ["W", "4c", 0.2937, 0.25, 0.2957], ["W", "4c", 0.4199, 0.25, 0.7906], ["O", "4c", 0.2387, 0.25, 0.229], ["O", "4c", 0.2975, 0.25, 0.7482], ["O", "4c", 0.426, 0.25, 0.2453], ["O", "8d", 0.0292, 0.5213, 0.2383], ["O", "8d", 0.1141, 0.5012, 0.2366], ["O", "8d", 0.1788, 0.0283, 0.7326]], "relaxed_in": "r²SCAN", "starting_structure": "a calculated one from the Materials Project"}, "values": {"band_gap_by_the_optimally_tuned_hybrid_in_eV": 4.73, "excess_of_the_least_direct_gap_over_the_band_gap_by_the_optimally_tuned_hybrid_in_eV": 0.17, "tuned_share_of_exact_exchange_at_short_range_in_%": 22.8, "spread_of_the_Wannier_function_that_it's_tuned_on_in_Å²": 1.15}, "notes_on_the_results": {"notes": ["At long range the share is 22.1%, the inverse of the electronic permittivity, which by perturbation theory in r²SCAN is 4.53, the mean of the principal values 4.16, 4.71 and 4.72.", "In exact theory, taking an electron out of the highest filled level costs just that level's depth. A solid's bands are too spread out to show whether a hybrid obeys this, so it is asked of the function. In a cell of 208 atoms, with 0.02 eV added for the hole's periodic images, taking the electron out cost 0.03 eV more than the depth at a share of 22%, and 0.24 eV less than the depth at a share of 29%. A straight line through those gives the tuned share, 22.8%. An error of a tenth in the images' term would move that by 0.1 points.", "Band gap in the tuned hybrid, without spin–orbit coupling: 4.73 eV, indirect, from a point near k = (0, 0.33, 0) to Γ. The least direct gap is 4.90 eV, at a point near k = (0, 0.23, 0). Here k is in the reciprocal axes of the conventional cell.", "Our DFT code can't include spin–orbit coupling with that core, and with Bi and W present the coupling may narrow the gap, by anything from next to nothing to some tenths of an eV or more."]}, "run_times": {"this_calculation": ["Our DFT code, r²SCAN DFPT permittivity and Born charges with their ground state (52 atoms, 20 k-points, 60-point k-mesh for the field's response in a reduced basis): 11 min on 16 vCPUs (AMD EPYC).", "pydefect, image-charge correction: 2 s on 4 vCPUs (AMD EPYC).", "Our DFT code, PBE-based global hybrid single point with band energies (52 atoms, 18 k-points, bands at 10 k-points): 15 min on 32 vCPUs (Intel Xeon).", "Our DFT code, range-separated hybrid single point (52 atoms, 18 k-points): 5.0 min on 32 vCPUs (Intel Xeon)."]}}